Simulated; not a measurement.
{"property": "binding of a point defect to a dislocation", "host": "Si", "host_structure": "diamond-cubic", "dislocation": "Frank partial of vacancy type", "burgers_vector": "1/3⟨111⟩, 3.14 Å long", "line": "⟨110⟩", "fault_plane": "{111}", "form": "5/7 ring, with every atom fourfold (rings as seen along the line), which in r²SCAN lies 0.07 eV/Å above the lowest form found", "defect": "Hf in place of Si", "series": ["Substitutes for Si, and its vacancy, at the Frank partial of vacancy type in Si, by defect", "Hf in place of Si at the dislocations of Si, by dislocation", "Substitutional Hf at the Frank partial of vacancy type in diamond-cubic elements, by host"], "definition": "The defect's energy in the perfect crystal less that at its best place found at the core, each over the same cell without it, so that a positive value means attraction. The defect is defined by the atoms added and removed, and may take any shape. The main value has the Fermi level at the middle of each method's own gap, and on each side the charge that HSE06 makes stable there, among those found. The cores' own bands keep their filling.", "cell": "A periodic cell of 616 atoms, 15.4 Å long along the line, has two straight dislocations of opposite sign, joined by a ribbon of intrinsic stacking fault. Each lies 16 Å from the nearest other, and the cell was strained to cancel its mean stress, except along the line. One dislocation takes the defect.", "method": "Plane-wave PAW DFT in our DFT code, at 0 K, with no vibrations or spin–orbit coupling. Every run has a cutoff of 330 eV (the middle of its fade, and below the program's default for many elements) and Gaussian smearing of 0.01 eV. r²SCAN relaxed the structures, at its own lattice. The values in HSE06 and a dielectric-dependent r²SCAN hybrid (8.5% exact exchange, which is 1/ε∞ in r²SCAN) are single points on those. Each supercell's energy follows our DFT code's search for lower electronic states, magnetic ones included. The reference is a perfect supercell of 576 atoms with the same length along the line. Forces are under 0.02 eV/Å, at the k-point (¼, ¼, ¼). Charged cells have Kumagai and Oba's correction, with r²SCAN's static permittivity (a mean of 11.7), and the two cells are aligned by the potential at the atoms farthest from the cores. A charge counts only where our own test finds its carriers bound to the defect, and not spread through the cell or along a core. A carrier that only a hybrid's own relaxation would trap is missed.", "search": "At the core the learned potential PET-MAD made 65 relaxations, from unlike sites and from random leaps. At each charge of the main search another learned potential relaxed 45 starts. DFT relaxed 21 structures: the lowest of those and some sites picked for their strain or bonding, and at other charges its own lowest and some with a bond opened. The perfect crystal was searched likewise, with 11 in DFT.", "known_errors": "This kind of calculation missed its small check against measurements. In Si, r²SCAN binds neutral O 44% and neutral B 90% more strongly than measured, and neutral Au 53% more weakly, though measurements average over sites. A weaker check of sites, mostly against images of nitride alloys, passed with 9 of 10: in eight cases in GaN, AlN and diamond (four from one experiment) r²SCAN puts the solute on the observed side of the core, as its size alone would, and in GaN it picks the dislocation that gathers more Al, but not the one that gathers more Mg. Binding energies in other hosts, and the charge levels, are unchecked. In 15 repeats, a cell with 1.8 times the atoms changed r²SCAN's binding by 0.025 eV (3%) on average, and by up to 0.08 eV (20%) for a charged dopant in GaAs. In 5, a longer line changed it by 0.016 eV (1%) on average. In 29 random cases, two searches from different seeds, one twice as wide and neither with exchanges of atoms, gave main values within 0.05 eV in 25. For a vacancy and an interstitial in SiC they differed by 0.6 and 0.7 eV (19 and 66%). In 6 cases the energy at some charge differed by over 0.1 eV, so the other charges and the levels are less sure. On 67 bindings in 14 semiconductors, r²SCAN in VASP differed by 0.024 eV (2%) on average, and at most by 0.18 eV (43%), for Cu in InP. That leaves out five in which VASP ended in another spin state, and those in which it gave no value. In 58 tests of r²SCAN, PBEsol and RPBE on small cells, these settings gave forces within 0.5% of those at 600 eV with the default cores.", "charge": {"at_the_core": 0, "in_the_perfect_crystal": 0}, "binding_energy_eV": {"r²SCAN": 2.28, "HSE06": 2.28, "dielectric-dependent r²SCAN hybrid": 2.27}, "agreement": "All find attraction. They span 0.01 eV, or 0% of their mean size.", "by_charge": {"+2": {"r²SCAN at the core": "9 Si at 2.59–3.18 Å, 0.0 μB, but not stable while the clean core is neutral, so the core itself may hold these carriers", "r²SCAN in the perfect crystal": "9 Si at 2.57–3.16 Å, 0.0 μB, and metastable, as freeing carriers to a band gains 0.43 eV"}, "+1": {"r²SCAN at the core": "6 Si at 2.58–2.86 Å, 1.0 μB", "r²SCAN in the perfect crystal": "9 Si at 2.56–3.13 Å, 1.0 μB, and metastable, as freeing carriers to a band gains 0.43 eV"}, "0": {"r²SCAN at the core": "6 Si at 2.55–2.88 Å, 0.0 μB", "r²SCAN in the perfect crystal": "4 Si at 2.58–2.59 Å, 0.0 μB", "binding_eV": {"r²SCAN": 2.28, "HSE06": 2.28}}, "−1": {"r²SCAN at the core": "5 Si at 2.54–2.71 Å, 1.0 μB, but not stable while the clean core is neutral, so the core itself may hold these carriers", "r²SCAN in the perfect crystal": "not calculated"}, "−2": {"r²SCAN at the core": "leaves electrons in a band", "r²SCAN in the perfect crystal": "leaves electrons in a band"}}, "charge_levels": {"about": "Transitions between the charges that count, in eV above the perfect crystal's valence edge, so with no shallow, hydrogen-like ones. HSE06 has only the charges that r²SCAN makes stable, or nearly so, in or near its gap, at the core or in the crystal. The core's are given only within the window in which the clean core stays neutral, as judged by the clean array's bands and by opening a bond to trap two carriers.", "r²SCAN": {"crystal's_gap": 0.77, "in_the_perfect_crystal": "none found", "window": [0.15, 0.54], "at_the_core": "none found", "binding_eV_with_the_Fermi_level_at_the_window's_ends": [2.28, 2.28]}, "HSE06": {"crystal's_gap": 1.15, "in_the_perfect_crystal": "none found", "window": [0.17, 0.92], "at_the_core": {"+1/0": 0.31}, "binding_eV_with_the_Fermi_level_at_the_window's_ends": [2.41, 2.28]}}, "by_place": {"about": "r²SCAN's binding at each unlike place that it relaxed, with the charge 0 there and in the perfect crystal.", "columns": ["x from the core's middle (Å)", "y", "the clean site's volume (% over the crystal's)", "nearest atoms", "binding (eV)"], "rows": [[1.3, -0.8, 5.8, "6 Si at 2.55–2.88 Å", 2.28], [2.5, 0.2, 4.9, "5 Si at 2.54–2.77 Å", 2.07], [0.1, -0.4, -3.4, "6 Si at 2.56–2.78 Å", 1.86], [3.3, -1.5, 5.8, "8 Si at 2.58–3.18 Å", 1.82], [0.2, 1.3, -5.0, "8 Si at 2.56–3.03 Å", 1.68], [2.4, 2.5, 9.8, "4 Si at 2.57–2.72 Å", 1.26], [-2.4, 1.5, -10.0, "6 Si at 2.58–2.85 Å", 0.73], [-7.3, 10.0, 0.2, "6 Si at 2.52–3.13 Å", 0.23, "between the dislocations"]]}, "structures_in_r²SCAN": {"about": "Of the main states. Atoms are given in Å from the guest, with z along the line, and at the core y normal to {111}. The crystal's nearest neighbours are 2.36 Å apart. A Löwdin charge depends on its basis, and suits only a comparison of the two places.", "clean_core": {"period_ang": 3.85, "in_7.70_ang_of_line": {"rings_of_3_4_5_or_7_atoms": {"5": 4, "7": 6}, "atoms_without_their_four_usual_neighbours": {}}, "shortest_and_longest_bonds_ang": {"Si–Si": [2.26, 2.56]}, "least_and_greatest_bond_angle_deg": [85, 134]}, "at_the_core": {"ang_from_the_core's_middle": 1.5, "side": "away from the extra half-plane (stretched)", "clean_site's_Voronoi_volume_percent_over_the_crystal's": 5.8, "clean_site's_neighbours": {"Si": 4}, "electron's_potential_energy_at_the_clean_site_over_the_far_atoms'_eV": -0.27, "nearest_atoms": "6 Si at 2.55–2.88 Å", "ang_off_its_site": 0.69, "host_atoms_that_moved_over_0.3_bonds": 0, "Lowdin_charge_e": 0.64, "moment_added_to_the_cell_muB": 0.0, "atoms": ["Hf 0.00 0.00 0.00", "Si -1.61 0.85 -1.78", "Si 1.71 1.15 1.64", "Si 1.26 0.99 -2.18", "Si 0.21 -2.71 -0.11", "Si -1.53 0.62 2.31", "Si -2.10 1.95 0.29", "Si 0.53 -0.10 3.33", "Si -3.16 -0.99 -1.78", "Si -3.19 -1.05 2.05", "Si 1.48 -3.38 1.75", "Si 1.43 -3.30 -2.07", "Si 3.57 0.18 -2.16", "Si 3.81 0.16 1.69"]}, "in_the_perfect_crystal": {"nearest_atoms": "4 Si at 2.58–2.59 Å", "ang_off_its_site": 0.01, "host_atoms_that_moved_over_0.3_bonds": 0, "Lowdin_charge_e": 0.87, "moment_added_to_the_cell_muB": 0.0, "relaxation_volume_from_the_cell's_pressure_ang3": 14.7, "atoms": ["Hf 0.00 0.00 0.00", "Si 1.23 -0.87 2.10", "Si 1.23 -0.87 -2.10", "Si -2.43 -0.87 0.00", "Si 0.01 2.59 0.00", "Si 0.00 0.00 3.89", "Si 0.00 0.00 -3.89", "Si -3.38 0.00 1.96", "Si -1.12 3.19 1.96", "Si -3.38 0.00 -1.96", "Si -1.12 3.19 -1.96", "Si 2.27 3.19 0.00", "Si -2.25 -3.20 0.00", "Si 3.40 0.00 1.95", "Si 3.40 0.00 -1.95", "Si 1.14 -3.20 1.95", "Si 1.14 -3.20 -1.95"]}}, "run_times": ["r²SCAN relaxation of the host alone in the dipole's cell, with a search for lower electronic states, in our DFT code (616 atoms): 462 s on 32 vCPUs (AMD EPYC).", "a search of a defect's sites and shapes, with the learned potential PET-MAD, 2 runs (576 to 616 atoms): 328 to 361 s each on 16 vCPUs (Intel Xeon).", "r²SCAN relaxation of the defect in the dipole's cell, with a search for lower electronic states, in our DFT code, 21 runs (616 atoms): 46 to 103 s each on one H100.", "relaxations with a learned potential, and not DFT, 9 runs (576 to 616 atoms): 5 to 23 s each on one shared H100.", "r²SCAN relaxation of the host after the guest has left, in the dipole's cell, with a search for lower electronic states, in our DFT code, 5 runs (616 atoms): 29 to 33 s each on one H100.", "HSE06 single point of the defect in the dipole's cell, with a search for lower electronic states, in our DFT code, 3 runs (616 atoms): 62 to 75 s each on one H100.", "HSE06 single point of the host alone in the dipole's cell, with a search for lower electronic states, in our DFT code (616 atoms): 51 s on one H200.", "r²SCAN relaxation of carriers that the clean core traps, in the dipole's cell, with a search for lower electronic states, in our DFT code, 2 runs (616 atoms): 401 to 707 s each on 32 vCPUs (AMD EPYC).", "dielectric-dependent r²SCAN hybrid single point of the defect in the dipole's cell, with a search for lower electronic states, in our DFT code (616 atoms): 83 s on one H100.", "dielectric-dependent r²SCAN hybrid single point of the host alone in the dipole's cell, with a search for lower electronic states, in our DFT code (616 atoms): 67 s on one H200.", "r²SCAN relaxation of the host alone in the perfect supercell, with a search for lower electronic states, in our DFT code (576 atoms): 321 s on 32 vCPUs (AMD EPYC).", "r²SCAN relaxation of the defect in the perfect supercell, with a search for lower electronic states, in our DFT code, 11 runs (576 atoms): 37 to 54 s each on one H100.", "HSE06 single point of the defect in the perfect supercell, with a search for lower electronic states, in our DFT code, 2 runs (576 atoms): 53 to 64 s each on one H100.", "HSE06 single point of the host alone in the perfect supercell, with a search for lower electronic states, in our DFT code (576 atoms): 47 s on one H100.", "dielectric-dependent r²SCAN hybrid single point of the defect in the perfect supercell, with a search for lower electronic states, in our DFT code (576 atoms): 70 s on one H100.", "dielectric-dependent r²SCAN hybrid single point of the host alone in the perfect supercell, with a search for lower electronic states, in our DFT code (576 atoms): 56 s on one H200."]}